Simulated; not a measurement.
{"formula": "YAl3Cl12", "space_group": "P3_112", "property": "phonon spectrum", "method": {"name": "harmonic phonons by finite displacements in r²SCAN+rVV10", "program": "Our DFT code for the forces and phonopy 4.13 for the interpolation, with our own scripts for the force constants and sums", "known_error": "In our tests of r²SCAN, 11 of 136 crystals with a measured structure had an imaginary mode, and in 7 crystals whose lowest mode was at 20i to 73i cm⁻¹, VASP's lay within 9 cm⁻¹ of it."}, "notes": ["The force constants are from frozen waves at 4 distinct wavevectors, on a superlattice that is at least 20 Å across. One further wave was calculated apart, and the interpolation doesn't use it.", "The LO–TO splitting is from Born charges and ε∞ found by perturbation theory in our DFT code with r²SCAN.", "The optical frequencies at Γ are without the shift of the longitudinal modes.", "The zone's boundary is listed only where a wave doubles the cell.", "The dispersion's lines are in the reciprocal axes of the conventional cell, and run from Γ up to the wave that doubles the primitive cell. A point with * is interpolated, which is least sure for the lowest branches, and can make a real mode imaginary. At ζ = 0 the longitudinal modes have their shift for that direction. Only the lowest and the highest modes are listed, and … stands for the rest.", "A negative frequency is an imaginary one.", "The remaining notes are on the crystal's structure and ground state.", "The gap of a halide in r²SCAN+rVV10 is typically 25 to 35% too narrow, by our tests."], "caution": "Some of these results are doubtful; see the notes after them.", "values": {"has_imaginary_modes": null, "highest_frequency_cm-1": 593, "optical_frequencies_at_gamma_cm-1": [14, 25, 25, 30, 30, 31, 35, 35, 37, 37, 37, 38, 38, 40, 44, 48, 48, 50, 53, 53, 53, 57, 57, 65, 65, 66, 66, 75, 76, 76, 79, 85, 85, 85, 88, 88, 91, 99, 99, 101, 103, 104, 104, 108, 108, 109, 109, 118, 120, 121, 122, 122, 123, 127, 127, 128, 128, 130, 130, 137, 137, 137, 137, 143, 145, 148, 148, 155, 155, 162, 165, 165, 170, 170, 172, 175, 175, 180, 180, 180, 181, 185, 185, 188, 195, 195, 195, 200, 200, 203, 207, 207, 214, 219, 222, 222, 224, 235, 237, 237, 239, 239, 248, 248, 249, 341, 343, 343, 347, 347, 349, 356, 356, 360, 397, 397, 402, 407, 422, 422, 474, 474, 482, 488, 492, 492, 492, 500, 500, 509, 514, 514, 528, 544, 544, 575, 578, 578, 582, 582, 585], "highest_longitudinal_frequency_at_gamma_cm-1": 590, "frequencies_at_zone_boundary_cm-1": {"M": [-9, 11, 14, 18, 23, 24, 27, 30, 30, 31, 32, 33, 36, 40, 42, 43, 44, 49, 50, 50, 51, 54, 54, 56, 57, 60, 60, 65, 67, 69, 70, 72, 73, 79, 86, 87, 88, 88, 93, 93, 95, 96, 101, 103, 105, 106, 108, 109, 112, 113, 117, 117, 120, 122, 123, 123, 125, 127, 129, 129, 131, 132, 134, 135, 136, 137, 139, 145, 148, 150, 154, 154, 161, 163, 166, 169, 170, 173, 174, 176, 176, 179, 180, 180, 185, 186, 190, 196, 197, 199, 199, 200, 205, 207, 208, 215, 219, 222, 225, 229, 232, 235, 238, 240, 245, 248, 252, 253, 342, 343, 344, 347, 348, 348, 356, 356, 360, 397, 397, 403, 408, 418, 420, 473, 474, 486, 488, 492, 496, 499, 500, 502, 507, 510, 520, 528, 544, 548, 576, 577, 581, 584, 584, 593], "L": [-6, 11, 16, 19, 19, 26, 29, 29, 30, 31, 33, 36, 36, 41, 42, 43, 44, 46, 47, 50, 52, 52, 53, 56, 58, 61, 61, 63, 65, 68, 72, 73, 78, 80, 84, 86, 87, 90, 91, 92, 93, 99, 100, 105, 105, 106, 108, 110, 113, 114, 115, 118, 119, 121, 122, 124, 126, 126, 129, 129, 132, 133, 133, 134, 135, 138, 139, 143, 148, 151, 152, 158, 162, 163, 166, 169, 172, 172, 174, 175, 176, 177, 180, 181, 185, 187, 191, 192, 199, 200, 200, 202, 202, 207, 211, 212, 220, 220, 224, 232, 232, 234, 239, 239, 245, 248, 252, 252, 342, 343, 344, 346, 348, 348, 355, 358, 358, 396, 401, 401, 412, 413, 421, 472, 479, 479, 492, 494, 497, 498, 500, 502, 507, 509, 516, 535, 538, 550, 576, 578, 580, 583, 586, 591], "A": [9, 11, 11, 22, 23, 26, 26, 29, 29, 34, 35, 37, 37, 37, 39, 39, 41, 41, 46, 49, 49, 50, 54, 54, 57, 58, 58, 66, 66, 72, 72, 73, 82, 82, 87, 87, 88, 88, 89, 93, 93, 95, 99, 99, 100, 106, 112, 112, 114, 114, 117, 118, 118, 121, 123, 125, 126, 126, 127, 127, 130, 135, 135, 137, 137, 138, 144, 144, 149, 149, 150, 161, 163, 163, 168, 168, 172, 172, 176, 176, 178, 178, 182, 182, 186, 187, 187, 190, 197, 197, 199, 201, 201, 207, 210, 210, 221, 221, 222, 236, 236, 237, 237, 237, 240, 248, 248, 248, 342, 342, 344, 346, 348, 348, 355, 359, 359, 396, 400, 400, 420, 420, 423, 472, 480, 480, 489, 489, 493, 499, 499, 500, 511, 511, 514, 540, 540, 547, 578, 578, 579, 581, 584, 584]}, "dispersion_cm-1": {"(ζ, 0, 0)": {"ζ = 0": [0, 0, 0, 14, 25, 25, 30, 30, 31, 35, 35, 37, 37, 37, 38, 38, 40, 44, 48, "…", 575, 578, 582, 582, 585, 590], "ζ = 1/4*": [3, 10, 13, 18, 22, 24, 28, 28, 31, 32, 33, 34, 37, 38, 41, "…", 578, 582, 583, 584, 592], "ζ = 1/2": [-9, 11, 14, 18, 23, 24, 27, 30, 30, 31, 32, 33, 36, 40, 42, "…", 577, 581, 584, 584, 593]}, "(ζ, ζ, 0)": {"ζ = 0": [0, 0, 0, 14, 25, 25, 30, 30, 31, 35, 35, 37, 37, 37, 38, 38, 40, 44, 48, "…", 575, 578, 582, 582, 585, 590], "ζ = 1/3*": [9, 10, 15, 16, 22, 24, 24, 29, 30, 33, 33, 37, 40, 40, 42, 43, "…", 577, 580, 585, 586, 591], "ζ = 1/2": [-9, 11, 14, 18, 23, 24, 27, 30, 30, 31, 32, 33, 36, 40, 42, "…", 577, 581, 584, 584, 593]}, "(0, 0, ζ)": {"ζ = 0": [0, 0, 0, 15, 25, 25, 30, 30, 31, 35, 35, 37, 37, 37, 38, 38, 40, 44, 48, 48, 50, 53, 53, 53, "…", 544, 544, 578, 578, 578, 582, 582, 585], "ζ = 1/4*": [6, 6, 13, 15, 23, 26, 27, 30, 31, 34, 36, 36, 37, 37, 37, "…", 578, 579, 581, 583, 585], "ζ = 1/2": [9, 11, 11, 23, 23, 26, 26, 29, 29, 34, 35, 37, 37, 37, 39, 39, 41, 41, 46, 49, 49, 50, "…", 547, 578, 578, 579, 581, 584, 584]}}, "density_of_states": {"bin_width_cm-1": 40, "percent_of_modes": [10, 13, 13, 13, 13, 9, 3, 0, 6, 1, 3, 1, 7, 2, 4], "percent_imaginary": 0.2}, "mean_frequency_cm-1": null, "zero_point_energy_meV_per_atom": null, "vibrational_entropy_J_per_K_mol_atoms": null, "isochoric_heat_capacity_J_per_K_mol_atoms": null}, "structure": {"cell": {"a": 10.339, "c": 15.325}, "sites": [["Y", "3a", 0.1692, 0.8308, "1/3"], ["Al", "3b", 0.9284, 0.0716, "5/6"], ["Al", "6c", 0.0301, 0.4428, 0.2654], ["Cl", "6c", 0.0094, 0.1754, 0.5144], ["Cl", "6c", 0.0206, 0.4781, 0.6088], ["Cl", "6c", 0.1581, 0.3391, 0.2845], ["Cl", "6c", 0.1613, 0.5035, 0.8042], ["Cl", "6c", 0.2799, 0.13, 0.3851], ["Cl", "6c", 0.5007, 0.1812, 0.8755]], "relaxed_in": "r²SCAN+rVV10", "starting_structure": "a calculated one from the Materials Project"}, "ground_state": {"method": "r²SCAN+rVV10", "program": "our DFT code", "energy_above_hull_meV_per_atom": 39, "magnetic_order": "none"}, "notes_on_the_results": {"notes": ["It isn't settled whether any mode is imaginary. The lowest calculated mode is 9i cm⁻¹ at M. That mode's stiffness is within the calculation's noise of zero. It has 83% of its kinetic energy on Cl and 12% on Al, and moves the atoms mostly perpendicular to c. Cl moves furthest.", "The sums over the modes don't count as values, since they need every mode to be real, which is in doubt. With every imaginary mode, which is 0.2% of all, taken as a real one of the same size, the sums over the zone give a mean frequency of 208 cm⁻¹, a zero-point energy of 38.7 meV per atom, and at 298 K an entropy of 35.4 and a heat capacity of 22.2 J/(K·mol of atoms). The lowest gap in the spectrum runs from 253 to 341 cm⁻¹."]}, "run_times": {"this_property": ["Our DFT code, r²SCAN+rVV10 single point, 367 runs: from 27 s (48 atoms, 24 k-points) to 3.5 min (144 atoms, 6 k-points) on 16 vCPUs, summing to 8.7 h.", "Our DFT code, r²SCAN DFPT permittivity and Born charges with their ground state (48 atoms, 12 k-points, further k-points of its own for the field's response): 3.2 min on 4 vCPUs (Intel Xeon Platinum 8488C).", "phonopy, phonon spectrum and thermal properties from given force constants (48 atoms): 31 s on 4 vCPUs (Intel Xeon).", "phonopy, phonon density of states from given force constants (48 atoms): 3 s on 4 vCPUs (AMD EPYC).", "phonopy, phonon dispersion from given force constants (48 atoms): 2 s on 4 vCPUs (AMD EPYC).", "Together these used 140 vCPU-hours."]}}